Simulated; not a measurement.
{"formula": "Cs4AuHCl2", "space_group": "P2/m", "property": "relaxed structure and formation energy", "method": {"name": "r²SCAN+rVV10", "program": "our DFT code"}, "notes": ["A learned potential took the relaxation's first steps, and DFT finished it. No distortion of lower symmetry was looked for, except any that an order of spins or orbitals brings, so the crystal may be unstable against one.", "The values with spin–orbit coupling rest on a further run, with no atom moved. All the others leave it out. In our tests on six compounds, our DFT code and VASP differed by 0.01 eV per atom on average in the coupling's effect on the formation energy.", "The hull is built from a list of measured and predicted phases of these elements, in the same method. Most of those were relaxed by a learned potential and then loosely by DFT, which in a few left the potential's cell as it was.", "In our tests the cohesive energies of 22 transition metals missed by 0.4 eV per atom on average, and a compound carries its elements' errors in proportion.", "A label such as Cs1 counts that element's sites, in the structure's order.", "The formation energy is relative to bcc Cs, fcc Au, H₂ molecules and Cl₂ molecules.", "Our list of phases has no other structure of this formula, so none was compared.", "In our tests on compounds of Rh, Ir, Pd, Pt or Au with oxygen or a halogen, the gap in r²SCAN+rVV10 was typically 30 to 50% narrower than HSE06's, which may itself be too wide."], "values": {"formation_energy_eV_per_atom": -1.258, "energy_above_hull_meV_per_atom": 68, "cohesive_energy_eV_per_atom": 2.74, "band_gap_eV": 2.67, "gap_is_direct": false, "least_direct_gap_eV": 2.76, "density_g_per_cm3": 4.08, "volume_Å3_per_atom": 40.74, "magnetic_order": "none", "formation_energy_with_spin_orbit_eV_per_atom": -1.242, "band_gap_with_spin_orbit_eV": 2.6, "least_direct_gap_with_spin_orbit_eV": 2.68, "dimensions_of_bonding": 3, "is_polar": false, "nearest_neighbours_Å": {"Cs–H": 3.35, "Cs–Cl": 3.39, "Cs–Au": 3.49}, "neighbours": {"Cs1": "2 H at 3.36 Å, 3 Cl (1 at 3.40 and 2 at 3.52 Å) and 1 Au at 3.49 Å", "Cs2": "1 H at 3.35 Å, 3 Cl (2 at 3.39 and 1 at 3.53 Å) and 2 Au at 3.49 Å [CsHCl₃, with angles of 89, 91, 92 and 178°]", "Au": "6 Cs at 3.49 Å [octahedron]", "H": "6 Cs (2 at 3.35 and 4 at 3.36 Å)", "Cl1": "6 Cs (4 at 3.52 and 2 at 3.53 Å)", "Cl2": "6 Cs (4 at 3.39 and 2 at 3.40 Å)"}, "lowest_mixture_of_other_formulas": [{"formula": "CsCl", "space_group": "Pm-3m", "share_of_atoms": 0.5, "formation_energy_eV_per_atom": -2.341, "structure_is_from": "the Materials Project"}, {"formula": "CsH", "space_group": "Pm-3m", "share_of_atoms": 0.25, "formation_energy_eV_per_atom": -0.3, "structure_is_from": "the Materials Project"}, {"formula": "CsAu", "space_group": "Cmcm", "share_of_atoms": 0.25, "formation_energy_eV_per_atom": -0.321, "structure_is_from": "Alexandria"}], "energy_above_that_mixture_meV_per_atom": 68}, "structure": {"cell": {"a": 8.451, "b": 4.844, "c": 8.431, "beta": 109.24}, "sites": [["Cs", "2m", 0.2417, 0, 0.7354], ["Cs", "2n", 0.2504, 0.5, 0.2636], ["Au", "1a", 0, 0, 0], ["H", "1f", 0, 0.5, 0.5], ["Cl", "1e", 0.5, 0.5, 0], ["Cl", "1g", 0.5, 0, 0.5]], "relaxed_in": "r²SCAN+rVV10", "before_relaxation": {"source": "a calculated one from the Alexandria database", "space_group": "P2/m", "cell": {"a": 8.646, "b": 4.977, "c": 8.653, "beta": 109.31}, "sites": [["Cs", "2m", 0.2454, 0, 0.7376], ["Cs", "2n", 0.2519, 0.5, 0.2646], ["Au", "1a", 0, 0, 0], ["H", "1f", 0, 0.5, 0.5], ["Cl", "1e", 0.5, 0.5, 0], ["Cl", "1g", 0.5, 0, 0.5]]}}, "notes_on_the_results": {"notes": ["The CsH in the mixture lies 7 meV per atom below a measured form, which is in space group Fm-3m (COD 9008622).", "The CsAu in the mixture lies 4 meV per atom below a measured form, which is in space group Pm-3m (COD 1517937).", "No moments survive from a start with parallel spins.", "The band gap is indirect, from the zone-boundary point k = (0, 0.5, 0.5) to the zone-boundary point k = (0.5, 0, 0). The least direct gap lies at the zone-boundary point k = (0.5, 0, 0). Here k is in the reciprocal axes of the conventional cell."], "on_the_method": {"known_error": "On compounds with a large volume per atom in our tests, it missed measured formation enthalpies by 0.06 eV per atom and volumes by 1.7% on average. Its competing phases and elements may have used any of our builds. Put on one zero, their energies agreed within 0.13 meV per atom in nine of ten, but about one magnetic run in fifty ended in another state."}}, "run_times": {"relaxation_and_ground_state": ["The learned potential PET-MAD, first guess at the structure, which DFT may not use (8 atoms): 9 s on 4 vCPUs (AMD EPYC).", "Our DFT code, r²SCAN+rVV10 single point, 2 runs (8 atoms): 10 s (16 k-points) and 23 s (32 k-points, spin-polarised) on 4 vCPUs (Intel Xeon).", "Our DFT code, r²SCAN+rVV10 relaxation (8 atoms, 32 k-points, 6 steps): 20 s on 4 vCPUs (Intel Xeon).", "Our DFT code, r²SCAN+rVV10 relaxation (8 atoms, 120 k-points, 2 steps): 7 s on 16 vCPUs (Intel Xeon).", "Our DFT code, r²SCAN+rVV10 single point with band energies, 2 runs (8 atoms, 32 k-points): 4 s (bands at 70 k-points) and 4 s (bands at 52 k-points) on 16 vCPUs (AMD EPYC).", "Our DFT code, r²SCAN+rVV10 single point with band energies (8 atoms, 32 k-points, bands at 10 k-points): 9 s on 4 vCPUs (Intel Xeon).", "Our DFT code, r²SCAN+rVV10+SOC single point with band energies (8 atoms, 16 k-points, bands at 11 k-points): 10 s on 16 vCPUs (Intel Xeon).", "Together these used 11 vCPU-minutes."]}}